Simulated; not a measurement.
{"title": "The binding of N–S pairs in Al", "host": {"structure": "face-centred cubic", "space_group": "Fm-3m (225)", "sites_in_the_supercell": 108, "its_shortest_side_Å": 12.0}, "method": "Plane-wave PAW DFT in VASP 6.6.1, at 0 K and with no zero-point energy, in one periodic supercell of the ideal crystal. The learned potential PET-MAD proposed starts, and r²SCAN relaxed them. PBEsol and RPBE are single points on those structures, scaled to each one's own volume, and might themselves prefer others. r²SCAN is corrected to a denser k-mesh, on which the other two ran self-consistently. All three share r²SCAN's correction for elastic images. Relaxations were at a fixed lattice, at 420 eV on a 2×2×2 shifted mesh. The pairs' began shaken, and any symmetry that they nearly ended with was then made exact. The guests' values are from final single points at 500 eV, on a 4×4×4 shifted mesh in r²SCAN, with Gaussian smearing of 0.2 eV extrapolated to none. The denser mesh is 6×6×6 shifted, with r²SCAN's density held, so VASP warns of its stress and forces, which aren't used. For the binding at 3.40 and 4.54 Å, the pair and its lone guests were relaxed further, on forces corrected to those final settings, wherever that lowered them. The lone guests are shown after that, and the other pairs' values count from them as they were before it. The potential relaxed 56 placings of the pair, and r²SCAN 4 of those: the nearest few, and the potential's lowest. So a lower form, or a bound one further apart, can have been missed. Sites are compared without the correction for images, with a replaced atom going to the bulk. No run with a guest had spin.", "definitions": "A binding energy is the total energy of the two lone guests' cells, less that of the pair's cell and the perfect one, so it's positive where they attract. It's corrected for each cell's elastic energy with its periodic images, by point dipoles in an anisotropic continuum, from r²SCAN's stresses and stiffness in all three methods. Each guest is on the site that r²SCAN found lowest for it alone, of those listed as tried, and may shift in a pair. Only the lowest place of each sort is given, and another, such as a second kind of void, can lie within 0.03 eV. The host lacks only the atoms that the guests replace. No further vacancy, antisite or third guest takes part, and nothing precipitates, though any of those may lie far lower. Spins are collinear, with no spin–orbit coupling. A relaxation volume is that by which the free crystal would swell, and a moment is that in the atom's own sphere. A guest's neighbours are the host's atoms up to 0.35 Å beyond its nearest. A lone guest's offset of under 0.1 Å from its site may only be left from a shaken start.", "lab_check": "Pairs of a substitutional and an interstitial guest missed our mark against measurements. For O with Ti, V and Ta in Nb, r²SCAN binds too weakly by 0.19, 0.14 and 0.24 eV (27, 25 and 80%), so its mean error is 37% of their mean binding, where the mark was 30%. The signs and the order are right. Those measurements (Lauf and Altstetter, Acta Metall. 27, 1979) rest on a model of trapping in alloys of a few per cent. No other host, and no interstitial but O, was checked.", "known_errors": "The cell's size is probably the largest error. Going from 108 to 256 atoms moved r²SCAN's binding energy of the closest pair by 0.004 eV (2%) for Al–Al in Cu and 0.005 (10%) for Cu–Cu in Al, but by 0.08 (48%) for Ti–O in Al, whose greatest fell by 0.06 (60%). So one of under about 0.1 eV may be the cell's, even where the methods agree. Relaxing at the coarser settings can leave 0.02 eV, which is 20% of a weak binding of 0.1 eV. In five cases, denser meshes moved r²SCAN's by up to 0.024 eV (at most 14% of a case's largest), and the other two methods', with the shared correction, by up to 0.04 (at most 42%). In two, a higher cutoff with harder datasets moved them by up to 0.008 eV (5%). Those tests moved a lone guest's relaxation volume by up to 1.3 Å³ (20%). A harder search with the same potential, from another seed, found no lower pair in 6 of 6 cases. All these tests were in Al or Cu, but for one of the self-consistent mesh in Mo. Halving the smearing moves a binding energy by 0.005 eV on average (5% of a weak one), and by up to 0.025. No second code has repeated these values.", "host's_volume_per_atom_Å³": {"r²SCAN": 15.85, "PBEsol": 16.19, "RPBE": 16.76}, "lone_guests_in_r²SCAN": {"N": {"site": "between the sites", "other_sites_tried_eV_above_it": {"started in a vacancy of Al, but a host atom then left its own site": 0.78}, "neighbours_Å": "4 Al at 1.85", "Bader_charge": -2.47, "relaxation_volume_Å³": 11.1, "principal_elastic_dipoles_eV": [6.5, 6.5, 6.5]}, "S": {"site": "off-centre in a vacancy of Al", "other_sites_tried_eV_above_it": {"between the sites": 1.25}, "neighbours_Å": "3 Al at 2.38", "off_its_site_Å": 0.73, "Bader_charge": -1.8, "relaxation_volume_Å³": 6.4, "principal_elastic_dipoles_eV": [1.9, 4.7, 4.7]}}, "pairs": [{"distance_Å": 3.15, "binding_energy_eV": {"r²SCAN": 0.475, "PBEsol": 0.359, "RPBE": 0.374}, "of_which_the_corrections_eV": {"for_images": 0.033, "r²SCAN's_to_the_densest_mesh": 0.052}, "r²SCAN": {"shared_neighbours": 0, "host's_largest_move_Å": 0.23, "N": {"neighbours_Å": "2 Al at 1.85, 1 Al at 1.87, 1 Al at 1.88", "Bader_charge": -2.45}, "S": {"neighbours_Å": "1 Al at 2.33, 2 Al at 2.45", "off_its_site_Å": 0.76, "Bader_charge": -1.78}}}, {"distance_Å": 3.4, "binding_energy_eV": {"r²SCAN": -0.51, "PBEsol": -0.486, "RPBE": -0.484}, "of_which_the_corrections_eV": {"for_images": 0.032, "r²SCAN's_to_the_densest_mesh": 0.083}, "r²SCAN": {"shared_neighbours": 0, "host's_largest_move_Å": 0.3, "N": {"neighbours_Å": "2 Al at 1.84, 1 Al at 1.93, 1 Al at 2.05", "Bader_charge": -2.49}, "S": {"neighbours_Å": "1 Al at 2.38, 2 Al at 2.39", "off_its_site_Å": 0.69, "Bader_charge": -1.77}}}, {"distance_Å": 3.49, "binding_energy_eV": {"r²SCAN": 0.148, "PBEsol": 0.087, "RPBE": 0.139}, "of_which_the_corrections_eV": {"for_images": 0.035, "r²SCAN's_to_the_densest_mesh": 0.045}, "r²SCAN": {"shared_neighbours": 1, "change_in_relaxation_volume_Å³": 3.9, "host's_largest_move_Å": 0.31, "N": {"neighbours_Å": "1 Al at 1.84, 2 Al at 1.86, 1 Al at 1.88", "Bader_charge": -2.46}, "S": {"neighbours_Å": "1 Al at 2.32, 2 Al at 2.35", "off_its_site_Å": 0.86, "Bader_charge": -1.76}}}, {"distance_Å": 4.54, "binding_energy_eV": {"r²SCAN": 0.066, "PBEsol": 0.077, "RPBE": 0.064}, "of_which_the_corrections_eV": {"for_images": 0.019, "r²SCAN's_to_the_densest_mesh": 0.053}, "r²SCAN": {"shared_neighbours": 0, "host's_largest_move_Å": 0.13, "N": {"neighbours_Å": "1 Al at 1.84, 3 Al at 1.85", "Bader_charge": -2.47}, "S": {"neighbours_Å": "3 Al at 2.40", "off_its_site_Å": 0.66, "Bader_charge": -1.78}}}], "greatest_binding_energy_of_these_eV": {"r²SCAN": 0.475, "PBEsol": 0.359, "RPBE": 0.374}, "the_methods'_agreement": {"the_closest_form": "attracts in r²SCAN, PBEsol and RPBE", "each_method's_lowest_form": "attracts in r²SCAN, PBEsol and RPBE", "methods_that_prefer_another_form_than_r²SCAN's_by_over_0.02_eV": "none"}, "pairing_constant": {"about": "The number of pairs over the product of the lone guests' numbers, all three counted per host atom, in a dilute solution at equilibrium. It's summed over the listed forms that bind, each by its number of orientations, and has no vibrational or magnetic entropy, so it's good only to an order of magnitude at best. It's less sure where a lone guest rattles on its site, as F does in Cu, whose 24 orientations could as well count as one. The guests may not move fast enough to reach it.", "log10_at_100_°C": {"r²SCAN": 6.6, "PBEsol": 5.0, "RPBE": 5.2}, "log10_at_400_°C": {"r²SCAN": 3.7, "PBEsol": 2.9, "RPBE": 3.0}}, "atoms_near_r²SCAN's_lowest_pair_Å": "N 0.00 0.00 0.00; S 0.46 -0.46 3.08; Al -1.12 -1.13 0.94; Al 1.13 1.12 0.94; Al 1.04 -1.04 -1.15; Al -1.05 1.05 -1.15; Al -1.18 1.18 2.89; Al -1.07 -1.04 4.90; Al 1.04 1.07 4.90; Al 3.05 1.03 2.89; Al -1.03 -3.05 2.89; Al 3.01 -0.99 4.88; Al 0.99 -3.01 4.88; Al 3.04 -0.98 0.89; Al 0.98 -3.04 0.89; Al -3.06 1.01 0.89; Al -1.01 3.06 0.89; Al 3.03 1.03 -1.12; Al -1.03 -3.03 -1.12; Al -3.05 -0.99 -1.12; Al 0.99 3.05 -1.12", "doubts": ["Some of these results are doubtful; see the notes after them."], "notes_on_the_results": {"doubts": ["Alone, S is in effect an interstitial bound to a vacancy, so part of a binding may be to the vacancy.", "At 4.54 Å, the correction to the densest mesh is over half the size of r²SCAN's binding energy, and a denser one could change it again. The methods share that mesh, so their agreement doesn't test it."]}, "run_times": ["a reference's energy against its size, by r²SCAN in VASP (1 atoms): 53 s on 32 vCPUs (AMD EPYC).", "a reference's energy against its size, by PBEsol in VASP (1 atoms): 31 s on 32 vCPUs (AMD EPYC).", "a reference's energy against its size, by RPBE in VASP (1 atoms): 35 s on 32 vCPUs (AMD EPYC).", "a relaxation by r²SCAN at the quick settings, in VASP, 21 runs (108 to 109 atoms): 159 to 1,739 s each on 32 vCPUs (AMD EPYC, Intel Xeon).", "the strained host, for its stiffness, by r²SCAN in VASP, 6 runs (1 atoms): 191 to 357 s each on 32 vCPUs (AMD EPYC).", "tests of the perfect cell for a distortion and a moment, by r²SCAN in VASP (108 atoms): 1,274 s on 32 vCPUs (AMD EPYC).", "a single point by r²SCAN at the final settings, and on a denser mesh with its density held, in VASP, 14 runs (108 to 109 atoms): 681 to 7,771 s each on 32 vCPUs (AMD EPYC, Intel Xeon).", "a search with the learned potential PET-MAD, 9 runs: 35 to 406 s each on 8 vCPUs (AMD EPYC, Intel Xeon).", "a single point by PBEsol at the final settings, in VASP, 9 runs (108 to 109 atoms): 220 to 3,045 s each on 32 vCPUs (AMD EPYC, Intel Xeon).", "a single point by RPBE at the final settings, in VASP, 9 runs (108 to 109 atoms): 363 to 3,306 s each on 32 vCPUs (AMD EPYC, Intel Xeon)."]}